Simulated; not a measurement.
{"formula": "Ca2CoPoO6", "space_group": "P2_1/c", "property": "band gap", "method": {"name": "HSE06, without phonons or spin–orbit coupling, but for the values that name the coupling", "program": "dft", "known_error": "In our tests on 44 magnetic insulators of 3d metals, HSE06 missed the measured gap, mostly an edge of absorption, by 0.7 eV on average, and was usually too wide."}, "notes": ["Whether the gap is direct is judged in the zone of the magnetic cell, which is twice as large as the crystal's primitive cell and folds its bands.", "That is with the moments along c, and is only an estimate, since a magnet's band edges may be other states in the two methods.", "The remaining notes are on the crystal's structure and ground state.", "Nearly all the compounds of Po from which the hull is built are copies of like elements' compounds, so a missing competing phase is likelier than usual.", "r²SCAN+U can choose the wrong magnetic order, or give one to a crystal that really has none."], "caution": "The crystal's structure or ground state is in some doubt; see the notes after the results.", "values": {"band_gap_eV": 1.51, "gap_type": "direct", "least_direct_gap_eV": 1.51, "band_gap_with_spin_orbit_eV": 1.54, "sizes_of_the_largest_moments_within_atomic_spheres_μB": {"Co": 2.61}}, "structure": {"cell": {"a": 5.52, "b": 5.726, "c": 9.573, "beta": 124.44}, "sites": [["Ca", "4e", 0.231, 0.0574, 0.7482], ["Co", "2a", 0, 0, 0], ["Po", "2d", 0.5, 0, 0.5], ["O", "4e", 0.1457, 0.1966, 0.4472], ["O", "4e", 0.2475, 0.7045, 0.4415], ["O", "4e", 0.3591, 0.0415, 0.2514]], "relaxed_in": "r²SCAN+U (U = 2.3 eV on Co)", "starting_structure": "a guess, made by putting other elements into another crystal's structure, with its cell estimated from like compounds, by learned potentials and a fit to DFT's volumes"}, "ground_state": {"method": "r²SCAN+U", "program": "dft", "energy_above_hull_meV_per_atom": 54, "band_gap_eV": 0.92, "band_gap_with_spin_orbit_eV": 0.95, "magnetic_order": "antiferromagnetic"}, "notes_on_the_results": {"notes": ["The gap with spin–orbit coupling is HSE06's, plus the 0.03 eV that the coupling adds to the gap in r²SCAN+U on this structure.", "The coupling changes the ground state's gap by at most a third, and on average narrows its direct gaps by under a third of the least one, so the bands are taken not to be inverted by it.", "The remaining notes are on the crystal's structure and ground state.", "The ground state's band edges weren't searched for again with spin–orbit coupling, so its gap with that may be too wide."]}, "run_times": {"this_property": ["HSE06 single point (40 atoms, 16 k-points, spin-polarised): 3.3 min on 32 vCPUs (Intel Xeon)."]}}